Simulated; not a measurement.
{"formula": "Fe3Si", "space_group": "Fm-3m", "property": "relaxed structure and ground state", "method": {"name": "PBE", "program": "dft", "in_general": "The crystal is relaxed with density functional theory in a plane-wave PAW code, using PBE, a GGA functional, with spin. DFT starts from a learned potential's guess (PET-MAD or PET-OMat) where that lies near the starting structure, and from the starting structure too where the guess goes far. A few collinear magnetic orders are tried wherever a moment survives, and the relaxation keeps the starting symmetry unless such an order lowers it. All this is at 0 K, for perfectly ordered crystals, without zero-point energy, spin–orbit coupling, a Hubbard U or long-range dispersion forces."}, "values": {"volume_Å3_per_atom": 10.99, "density_g_per_cm3": 7.39, "formation_energy_eV_per_atom": -0.316, "band_gap_eV": 0.0, "magnetic_order": "ferromagnetic", "net_spin_moment_μB_per_formula_unit": 5.0, "largest_atomic_spin_moment_μB": 2.53}, "structure": {"cell": {"a": 5.602}, "sites": [["Fe", "4a", 0, 0, 0], ["Fe", "8c", 0.25, 0.25, 0.25], ["Si", "4b", 0.5, 0.5, 0.5]], "relaxed_in": "PBE", "starting_structure": "a measured one from the Crystallography Open Database", "before_relaxation": {"space_group": "Fm-3m", "cell": {"a": 5.662}, "sites": [["Fe", "4a", 0, 0, 0], ["Fe", "8c", 0.25, 0.25, 0.25], ["Si", "4b", 0.5, 0.5, 0.5]]}}, "measured": ["Measured at an unlisted temperature: a = 5.662 Å (Buschow et al., Journal of Magnetism and Magnetic Materials, 1983; COD 9015475). The relaxed volume is 3.1% smaller."], "notes_on_the_results": {"notes": ["Relaxed Fe₃Si: space group Fm-3m, 4 atoms in the primitive cell, 10.99 Å³ per atom, 7.39 g/cm³", "Neighbours: Fe1 has 8 Fe at 2.43 Å and 6 Si at 2.80 Å. Fe2 has 10 Fe (4 at 2.43 and 6 at 2.80 Å) and 4 Si at 2.43 Å. Si has 14 Fe (8 at 2.43 and 6 at 2.80 Å). The shortest Si–Si distance is 3.96 Å.", "Formation energy: −0.316 eV per atom, from ferromagnetic bcc Fe (space group Im-3m) and Si (space group Fd-3m).", "Magnetism: ferromagnetic, with a net moment of 5.00 μB per formula unit (μ₀M = 1.327 T). The moments within atomic spheres, whose radii are about 0.4 of each atom's shortest bond and so grow with it, are Fe1 2.53, Fe2 1.32, Si −0.06 μB.", "This is the lowest state found from 14 collinear starts. On the structure relaxed from parallel spins, rougher runs with fewer k-points give the states these energies in meV per Fe, by the share of pairs that are opposed: parallel, 0; 1/4 of Fe1–Fe2 at 2.43 Å, half of Fe2–Fe2 at 2.80 Å and half of Fe1–Fe1 at 3.96 Å, +51; 1/4 of Fe1–Fe2 at 2.43 Å, 1/3 of Fe2–Fe2 at 2.80 Å and half of Fe1–Fe1 at 3.96 Å, +62. With each relaxed and with the full k-points, the best other state lies 48 meV per Fe higher. The list leaves out further states, from +111 up.", "Band gap (PBE): none, so it is a metal. The density of states at the Fermi level, averaged over about 0.1 eV, is 0.69 per eV per atom. Its spin polarisation is 20%, in favour of the minority spin."]}, "run_times": {"this_calculation": ["PBE single point, 18 runs: from 1 s (4 atoms, 9×9×9 k-mesh, light settings) to 50 s (8 atoms, 512 k-points, spin-polarised, light settings) on 4 vCPUs, summing to 3.1 min.", "PBE relaxation, 2 runs (4 atoms, spin-polarised): 10 s (1,024 k-points, 5 steps) and 34 s (17×17×17 k-mesh, 6 steps) on 4 vCPUs (AMD EPYC).", "PBE relaxation (8 atoms, 500 k-points, spin-polarised, 6 steps): 11 s on 16 vCPUs (AMD EPYC).", "PBE single point with band energies (4 atoms, 17×17×17 k-mesh, bands at 177 k-points, spin-polarised): 9 s on 4 vCPUs (AMD EPYC).", "Together these used 19 vCPU-minutes."]}}